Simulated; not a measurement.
{"formula": "TiCu5Au6", "space_group": "Immm", "property": "Bader charges", "method": {"name": "r²SCAN, with Bader's analysis of the density", "program": "our DFT code", "known_error": "In our tests on over 100 crystals, our DFT code's and VASP's mean charges of an element differed by 0.01 e in the median, and by about 0.3 e at most, in perchlorates, where our DFT code's match a calculation with all the electrons."}, "notes": ["Sites are numbered by element in the order of the structure's list, and are given only where an element's atoms differ by 0.05 e or more.", "A Bader charge is not an oxidation state: in a salt it's usually smaller, and in an alloy it also counts how the atoms share the space.", "Our own script averages the atoms' charges, and gives any maximum of the density on a bond between two like atoms of a non-metal or metalloid to those atoms.", "Electrons between the atoms, as in an electride, count as an atom's unless the density has a maximum there.", "The values leave out spin–orbit coupling."], "structure": {"cell": {"a": 4.339, "b": 6.384, "c": 12.9}, "sites": [["Ti", "2a", 0, 0, 0], ["Cu", "2d", 0.5, 0, 0.5], ["Cu", "4i", 0, 0, 0.3317], ["Cu", "4j", 0.5, 0, 0.1591], ["Au", "4h", 0, 0.239, 0.5], ["Au", "8l", 0, 0.253, 0.1694]], "relaxed_in": "r²SCAN", "starting_structure": "a calculated one from the Alexandria database"}, "values": {"mean_charges_e": {"Ti": 1.61, "Cu": 0.34, "Au": -0.55}, "charges_of_unlike_sites_e": {"Cu1": 0.32, "Cu2": 0.38, "Cu3": 0.3, "Au1": -0.64, "Au2": -0.5}, "mean_basin_volumes_Å3": {"Ti": 9.5, "Cu": 11.1, "Au": 19.0}}, "ground_state": {"method": "r²SCAN", "program": "our DFT code", "energy_above_hull_meV_per_atom": 45, "magnetic_order": "none"}, "run_times": {"this_property": ["Our DFT code, r²SCAN single point with Bader charges (12 atoms, 480 k-points): 2.2 min on 4 vCPUs (Intel Xeon)."]}}